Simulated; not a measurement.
{"formula": "DyB2C2", "space_group": "P4/mbm", "property": "relaxed structure and formation energy", "method": {"name": "r²SCAN", "program": "our DFT code", "known_error": "On compounds of trivalent lanthanides with 4f in the core in our tests, it missed measured volumes by 1.5% and five formation enthalpies by 0.1 eV per atom on average. Its competing phases and elements may have used one too. Put on one zero, their energies agreed within 0.13 meV per atom in nine of ten, but about one magnetic run in fifty ended in another state."}, "notes": ["A learned potential took the relaxation's first steps, and DFT finished it. No distortion of lower symmetry was looked for, except any that an order of spins or orbitals brings, so the crystal may be unstable against one.", "The hull is built from a list of measured and predicted phases of these elements, in the same method. Most of those were relaxed by a learned potential and then loosely by DFT, which in a few left the potential's cell as it was.", "The states at the Fermi level are averaged over about 0.1 eV.", "Dy is calculated as trivalent, with its 4f electrons held in the core, so their moment and levels are left out. Its PAW file is pslibrary's, regenerated with an added f projector that was set by agreement with VASP."], "structure": {"cell": {"a": 5.331, "c": 3.563}, "sites": [["Dy", "2a", 0, 0, 0], ["B", "4h", 0.1364, 0.6364, 0.5], ["C", "4h", 0.3378, 0.8378, 0.5]], "relaxed_in": "r²SCAN", "before_relaxation": {"source": "a measured one from the Crystallography Open Database", "space_group": "P4/mbm", "cell": {"a": 5.342, "c": 3.542}, "sites": [["Dy", "2a", 0, 0, 0], ["B", "4h", 0.136, 0.636, 0.5], ["C", "4h", 0.337, 0.837, 0.5]]}}, "values": {"formation_energy_eV_per_atom": -0.55, "energy_above_hull_meV_per_atom": 0, "band_gap_eV": 0.0, "states_at_fermi_level_per_eV_per_atom": 0.17, "unenhanced_sommerfeld_coefficient_mJ_per_K2_per_mol_of_atoms": 0.41, "density_g_per_cm3": 6.83, "volume_Å3_per_atom": 10.13, "magnetic_order_without_4f_moments": "none", "dimensions_of_bonding": 3, "is_polar": false, "nearest_neighbours_Å": {"B–C": 1.52, "Dy–C": 2.68}, "neighbours": {"Dy": "8 C at 2.68 Å and 8 B at 2.73 Å", "B": "3 C (1 at 1.52 and 2 at 1.60 Å), 1 B at 2.06 Å and 4 Dy at 2.73 Å", "C": "3 B (1 at 1.52 and 2 at 1.60 Å) and 4 Dy at 2.68 Å"}, "shortest_distances_of_other_pairs_Å": {"Dy–Dy": 3.56}, "lowest_mixture_of_other_formulas": [{"formula": "DyB2C", "space_group": "P4_2/mbc", "share_of_atoms": 0.8, "formation_energy_eV_per_atom": -0.627, "structure_is_from": "the Materials Project"}, {"formula": "C", "share_of_atoms": 0.2}], "energy_above_that_mixture_meV_per_atom": -48}, "measured": ["Measured at an unlisted temperature: a = 5.342 Å and c = 3.542 Å (Yamauchi et al., Journal of Physics and Chemistry of Solids 60, 1217, 1999; COD 1522266). The relaxed volume is 0.2% larger. In the measured cell, the relaxed fractional coordinates put every atom within 0.01 Å of its measured place.", "The measured magnetic order is antiferromagnetic, at low temperature (quoted by Princep et al., arXiv:1104.2370, 2011). The calculation holds the 4f electrons of Dy in the core, and so leaves out their moments.", "The measured Néel temperature is 15.3 K, below quadrupolar ordering at 24.7 K, by heat capacity and magnetic susceptibility (quoted by Yanagisawa et al., arXiv:cond-mat/0501505, 2005). The calculation holds the 4f electrons of Dy in the core, and so leaves out their moments.", "The measured direction of the moments is in the basal plane, by neutron diffraction (quoted by Hirota et al., arXiv:cond-mat/9908436, 1999). The calculation holds the 4f electrons of Dy in the core, and so leaves out their moments.", "A real order can be non-collinear, or repeat over a longer distance than any of the few arrangements that are calculated.", "Measured: volume 10.16 Å³/atom (diffraction)."], "notes_on_the_results": {"notes": ["The formation energy is relative to hcp Dy (with weak ferromagnetic 5d moments in r²SCAN; another order or stacking of that metal may lie slightly lower), α-rhombohedral B and graphite.", "Learned potentials relaxed some other structures of this formula and put them higher, and DFT didn't calculate them. The nearest is in space group P4_2/mmc, and is estimated to lie about 160 meV per atom higher.", "The relaxed crystal is itself among the listed phases, one from the Materials Project, and the Materials Project or the COD lists a sample in its space group.", "Formation energies here have false steps from one lanthanide to the next. The energy above the hull mostly cancels these steps. These calculations overstate the lanthanides' contraction. In our r²SCAN tests against measured cells, insulators' volumes were typically 2% too large with Pr or Nd and 1 to 2% too small with Dy to Tm, against 0.5% too large with Y, La or Lu.", "No moments survive from a start with parallel spins."]}, "run_times": {"relaxation_and_ground_state": ["Our DFT code, r²SCAN single point, 4 runs (10 atoms): from 6 s (90 k-points, spin-polarised) to 8 s (300 k-points, spin-polarised, light settings) on 4 vCPUs (AMD EPYC), summing to 28 s.", "Our DFT code, r²SCAN relaxation (10 atoms, 350 k-points, 6 steps): 11 s on 4 vCPUs (AMD EPYC).", "Our DFT code, r²SCAN relaxation (10 atoms, 882 k-points, 5 steps): 7 s on 16 vCPUs (AMD EPYC).", "Our DFT code, r²SCAN single point with band energies (10 atoms, 432 k-points, bands at 213 k-points): 7 s on 16 vCPUs (AMD EPYC).", "Together these used 6.3 vCPU-minutes."]}}